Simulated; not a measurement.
{"formula": "K4Sc3UTe8", "space_group": "R-3m", "property": "orbital make-up of the electronic states", "method": {"name": "r²SCAN+rVV10, with Löwdin's projections of the states", "program": "our DFT code", "known_error": "In our tests on 61 crystals, our DFT code and VASP agreed within 0.05 eV on a centre and 1 point on a share nine times in ten, but another choice of orbitals often changes a share by 10 to 60% of itself, and typically moves a centre by 0.1 eV, or by 0.3 for an early metal's d and 0.7 for a metal's p."}, "notes": ["Our DFT code projects the states on free atoms' orbitals, made orthogonal by Löwdin's method, and our own script averages over energy, so counts and shares are approximate.", "A shell's centre is the mean energy of the middle 80% of its filled states, over all its element's atoms, and its marks are the means around their 10% and 90% points. Its count includes its share of the bonds, so a formally empty shell has one too.", "Energies are from the valence-band top, and states are counted down to −12 eV, or −17 for K 3p, Sc 3d, U 6d, Te 5s and Te 5p. A shell may have gaps between its marks, so its centre is a mean and needn't be a level. Weight in a distant band can pull a mark far out, and the centre too.", "In reality the 5f states of U are much changed by spin–orbit coupling and by correlation, which are left out, so their figures are only a rough guide.", "The shares of the highest filled and the lowest empty state are means over any states that are degenerate with them. Those within 0.3 eV can differ, since a flatter band nearby can outweigh that state.", "The rest of the states lies in shells that aren't named, such as most elements' outer s, or in no orbital, as between the atoms. Most metals' empty p shells aren't projected on, so their neighbours' counts and shares take in part of that weight.", "The d shells of Sc and U are wide enough to take in part of the neighbours' states, so their weight in the filled states can be too high.", "These states are calculated without spin–orbit coupling, which would split Te 5p.", "The remaining notes are on the crystal's structure and ground state.", "A partly filled 5f shell has several states in r²SCAN, and a calculation can end in one that is up to 0.1 eV per atom above the lowest, with another gap and another ranking of the magnetic orders.", "The ground state's moments on uranium are the spins alone, without the orbital moments that spin–orbit coupling brings. The real moments on uranium, and their order, may be quite different, or they may vanish.", "With spin–orbit coupling a gap in r²SCAN+rVV10 is usually too narrow, so it needn't be nearer the real one than the gap without.", "r²SCAN+rVV10 can choose the wrong magnetic order, or give one to a crystal that really has none."], "caution": "The crystal's structure or ground state is in some doubt; see the notes after the results.", "values": {"filled_shells": {"K 3p": {"electrons_per_atom": 6.0, "centre_eV": -15.11, "lower_mark_eV": -15.2, "upper_mark_eV": -14.9}, "Sc 3d": {"electrons_per_atom": 1.6, "centre_eV": -3.0, "lower_mark_eV": null, "upper_mark_eV": -2.1}, "U 6d": {"electrons_per_atom": 2.1, "centre_eV": null, "lower_mark_eV": null, "upper_mark_eV": -2.3}, "U 5f": {"electrons_per_atom": 3.2, "centre_eV": -0.22, "lower_mark_eV": -1.7, "upper_mark_eV": -0.1}, "Te 5s": {"electrons_per_atom": 1.7, "centre_eV": -11.37, "lower_mark_eV": -11.8, "upper_mark_eV": -10.9}, "Te 5p": {"electrons_per_atom": 4.8, "centre_eV": -2.98, "lower_mark_eV": -4.2, "upper_mark_eV": -1.9}}, "shares_within_0.3_eV_of_the_valence_band_top_percent": {"U 5f": 92, "Sc 3d": 4, "Te 5p": 3, "the rest": 1}, "shares_within_0.3_eV_of_the_conduction_band_bottom_percent": {"Sc 3d": 71, "U 6d": 10, "Te 5p": 6, "U 5f": 2, "the rest": 11}, "shares_of_the_highest_filled_state_percent": {"U 5f": 92, "Te 5p": 8}, "shares_of_the_lowest_empty_state_percent": {"Sc 3d": 68, "U 6d": 14, "Te 5p": 5, "the rest": 12}, "other_spins_edge_below_the_valence_band_top_eV": 1.11, "other_spins_edge_above_the_conduction_band_bottom_eV": 0.08, "top_and_bottom_have_opposite_spins": false}, "structure": {"cell": {"a": 8.719, "c": 24.257}, "sites": [["K", "3a", 0, 0, 0], ["K", "9e", 0.5, 0, 0], ["Sc", "9d", 0.5, 0, 0.5], ["U", "3b", 0, 0, 0.5], ["Te", "6c", 0, 0, 0.2329], ["Te", "18h", 0.1588, 0.8412, 0.0978]], "relaxed_in": "r²SCAN+rVV10", "starting_structure": "a calculated one from the Alexandria database"}, "ground_state": {"method": "r²SCAN+rVV10", "program": "our DFT code", "energy_above_hull_meV_per_atom": 13, "magnetic_order": "ferromagnetic", "kind_of_order_is_decided_in_this_method": false}, "notes_on_the_results": {"notes": ["Part of U 6d lies far down, among the s bands, which pull its lower mark down to −11.4 eV, and can pull its centre too, which comes out at −4.23 eV, so neither is given as a value.", "Part of Sc 3d lies far down, among the s bands, which pull its lower mark down to −7.2 eV, so that isn't given as a value.", "The highest energy at which K 3p holds most of the states is −14.85 eV, and the next band begins 2.55 eV above that.", "The remaining notes are on the crystal's structure and ground state.", "The magnetic order is undecided, since the lowest states are too close to rank with confidence.", "In r²SCAN+rVV10, a gap as narrow as this crystal's is often half the real one, or less."]}, "run_times": {"this_property": ["Our DFT code, r²SCAN+rVV10 single point with density of states (16 atoms, 4×4×4 k-mesh, 8×8×8 k-mesh for the density of states, spin-polarised): 2.9 min on 16 vCPUs (Intel Xeon)."]}}